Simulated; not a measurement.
{"formula": "MnB2", "space_group": "P6/mmm", "property": "surface energy and work function", "of": {"face": "(1 0 -1 0)", "termination": "half a plane of Mn, with B at 0.87 Å beneath it as cut"}, "method": {"name": "r²SCAN on a slab", "program": "dft", "known_error": "In our r²SCAN tests on four faces of Fe and Ni, work functions were 0.25 to 1.0 eV too low, and Fe's mean surface energy matched measurement; other magnets' are untested."}, "notes": ["The slab was started in the crystal's magnetic order, and no other was tried at the face.", "The surface stress is rough: in our test on one face of a metal, it went from 0.8 to 1.9 N/m with the mesh and the thickness.", "The moments are sizes, for each element's outermost atoms, however deep those lie. Each is within a sphere whose radius is about 0.4 of its atom's shortest bond, so a change in that bond at the face changes the value by that alone.", "The cut leaves half of one plane on each side, and a face that ends in a whole plane can have very different values.", "The slab is bare and stoichiometric. A learned potential (PET-OMat) chose its cut and starting positions, from which r²SCAN relaxed it. A reconstruction may have been missed, and no other thickness was tried.", "The remaining notes are on the crystal's structure and ground state.", "r²SCAN can give a metal moments that are too large, or that the real one lacks, and can choose the wrong order."], "values": {"surface_energy_J_per_m2": 2.43, "work_function_eV": 4.45, "tensile_surface_stress_averaged_over_directions_N_per_m": 2.5, "outer_atoms_move_out_from_slab_middle_A": {"Mn": -0.24}, "moment_within_spheres_of_topmost_atoms_μB": {"Mn": 3.09}, "their_moment_within_spheres_in_the_crystal_μB": {"Mn": 2.9}}, "measured": ["Measured on MnB2 (P6/mmm): work function 4.14 eV (thermionic emission).", "Measured on MnB2 (P6/mmm): work function 4.14 eV (probably effective work function, thermionic emission).", "Measured on MnB2 (P6/mmm): work function 4.14 eV (thermionic constant term, thermionic emission)."], "structure": {"cell": {"a": 3.005, "c": 3.021}, "sites": [["Mn", "1a", 0, 0, 0], ["B", "2d", "1/3", "2/3", 0.5]], "relaxed_in": "r²SCAN", "starting_structure": "a measured one from the Crystallography Open Database", "slab": {"atoms": 24, "thickness_A": 10.4, "surface_cell": {"a": 3.01, "b": 6.04, "gamma": 90.0}}}, "ground_state": {"method": "r²SCAN", "program": "dft", "energy_above_hull_meV_per_atom": 3, "magnetic_order": "antiferromagnetic"}, "notes_on_the_results": {"notes": ["The cut breaks 66.1 Mn–B (2.30 Å), 33.1 Mn–Mn (3.01 to 3.02 Å) and 11.0 B–B (1.73 Å) bonds per nm², for the two new faces together."]}, "run_times": {"this_property": ["The learned potential PET-OMat, first guess at the structure, which DFT may not use (6 atoms): 10 s on 4 vCPUs (AMD EPYC).", "The learned potential PET-OMat, screening and relaxations of candidate slabs, 3 runs (at most 96 atoms): from 29 s (1 face) to 2.3 min (12 faces) on 16 vCPUs (AMD EPYC), summing to 3.6 min.", "r²SCAN relaxation in a fixed cell, 4 runs (spin-polarised, cell with vacuum, 5 steps): from 51 s (12 atoms, 144 k-points) to 2.5 min (24 atoms, 72 k-points) on 16 vCPUs, summing to 6.5 min.", "r²SCAN single point, 4 runs (spin-polarised): from 46 s (12 atoms, 2,178 k-points) to 1.7 min (24 atoms, 198 k-points, cell with vacuum) on 16 vCPUs, summing to 5.1 min.", "r²SCAN single point, 4 runs (spin-polarised): from 19 s (6 atoms, 3,564 k-points) to 85 s (6 atoms, 4,050 k-points) on 4 vCPUs (AMD EPYC), summing to 3.8 min.", "Together these used 4.3 vCPU-hours.", "These runs were for 4 cuts of its faces together."]}}